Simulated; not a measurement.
{"formula": "ZnTiTeO6", "space_group": "P-31c", "property": "Seebeck coefficient against doping and temperature", "of": {"carriers": "holes"}, "method": {"name": "Boltzmann equation at a constant relaxation time, on r²SCAN's bands with spin–orbit coupling", "program": "The DFT code and BoltzTraP2 26.3.1", "known_error": "In our only tests with gaps over 1 eV in r²SCAN, on three oxides and TiCoSb, whose gaps reach 2.2 eV, it fell short of all 14 measured coefficients, typically by a third. Our checks add no k-points between the lines that a note describes, so a value can occasionally be off by several times what they show, above all where many bands cross near an edge, as in a supercell."}, "notes": ["Each mass is that of one parabolic band with as many holes and the same conductivity or Seebeck coefficient.", "The values without an axis are for grains of all orientations side by side.", "While one sign of carrier conducts, the coefficient depends on how the relaxation time changes with energy, and not on its length. The second set of values has scattering in proportion to the density of states, which in doped crystals missed measurements by more, nearly always falling short, and sometimes had the wrong sign.", "Doping only moves the Fermi level in the static crystal's bands, which is crude at 10²¹ per cm³. Phonon drag and polarons are left out, and whether the crystal can be so doped or so heated isn't calculated.", "The remaining notes are on the crystal's structure and ground state.", "The gap in r²SCAN is typically 20 to 30% too narrow, by our tests."], "caution": "Some of these results are doubtful; see the notes after them.", "values": {"net_doping_per_cm3": [1e+18, 1e+19, 1e+20, 1e+21], "seebeck_coefficient_microvolt_per_K": {"300 K": [822, 624, 425, 224], "600 K": [865, 667, 468, 269], "900 K": [888, 690, 491, 292]}, "seebeck_coefficient_with_scattering_by_density_of_states_microvolt_per_K": {"300 K": [846, 648, 449, 250], "600 K": [877, 679, 480, 280], "900 K": [895, 696, 498, 298]}, "seebeck_coefficient_by_axis_microvolt_per_K": {"a": {"300 K": [819, 621, 422, 221], "600 K": [858, 660, 461, 261], "900 K": [881, 682, 484, 284]}, "c": {"300 K": [827, 628, 430, 229], "600 K": [null, null, null, null], "900 K": [null, null, null, null]}}, "conductivity_over_relaxation_time_1e18_per_ohm_m_s": {"300 K": [0.0052, 0.052, 0.52, 5.1], "600 K": [0.0045, 0.045, 0.45, 4.4], "900 K": [0.004, 0.04, 0.4, 3.9]}, "conductivity_over_relaxation_time_by_axis_1e18_per_ohm_m_s": {"a": {"300 K": [0.0047, 0.047, 0.47, 4.5], "600 K": [0.0039, 0.039, 0.38, 3.8], "900 K": [0.0033, 0.033, 0.33, 3.2]}, "c": {"300 K": [0.0063, 0.063, 0.63, 6.2], "600 K": [null, null, null, null], "900 K": [null, null, null, null]}}, "fermi_level_below_the_valence_band_top_eV": {"300 K": [-0.2, -0.14, -0.08, -0.02], "600 K": [-0.43, -0.32, -0.2, -0.07], "900 K": [-0.68, -0.5, -0.32, -0.14]}, "conductivity_mass_in_electron_masses": {"300 K": [5.4, 5.4, 5.4, 5.5], "600 K": [6.3, 6.3, 6.3, 6.4], "900 K": [7.1, 7.1, 7.1, 7.2]}, "seebeck_mass_in_electron_masses": {"300 K": [13, 13, 13, 12], "600 K": [8.9, 8.9, 8.8, 8.5], "900 K": [7.1, 7.1, 7.1, 6.9]}, "highest_power_factor_over_relaxation_time_1e10_W_per_m_K2_s": {"300 K": 26, "600 K": 32, "900 K": 33}, "doping_at_that_power_factor_per_cm3": {"300 K": 1e+21, "600 K": 1e+21, "900 K": 1e+21}, "seebeck_coefficient_at_that_power_factor_microvolt_per_K": {"300 K": 224, "600 K": 269, "900 K": 292}, "gap_of_these_bands_eV": 2.88}, "structure": {"cell": {"a": 5.08, "c": 8.959}, "sites": [["Zn", "2b", 0, 0, 0], ["Ti", "2c", "1/3", "2/3", 0.25], ["Te", "2d", "2/3", "1/3", 0.25], ["O", "12i", 0.0056, 0.3578, 0.6334]], "relaxed_in": "r²SCAN", "starting_structure": "a calculated one from the Alexandria database"}, "ground_state": {"method": "r²SCAN", "program": "dft", "energy_above_hull_meV_per_atom": 44, "magnetic_order": "none"}, "notes_on_the_results": {"notes": ["The holes are so heavy that they may hop rather than move in bands, which the calculation assumes.", "The bands have a gap of 2.88 eV, against a gap of 2.88 eV without spin–orbit coupling.", "Within 0.3 eV of their top, the valence bands have maxima at M (3 valleys), at L (3 valleys, 0.07 eV lower), at a point near k = (0.33, −0.17, 0.12) (6 valleys, 0.10 eV lower) and at Γ (one valley, 0.14 eV lower). Here k is in the reciprocal axes of the conventional cell. Valleys with a barrier of under 15 meV between them count as one. Where two bands cross, the interpolation can make the crossing look like a valley.", "The sums count the calculated bands' states within 1.2 eV of the band edges, with BoltzTraP2's limit on the Fermi function's argument (fd._FD_XMAX) set to 60. For the second set, our script finds the mean squared velocity at each energy in bins of 0.005 meV, on up to eight randomly shifted k-meshes.", "BoltzTraP2 interpolated the bands from 328 k-points that symmetry leaves distinct, and misses further points near the edges by about 2 meV. The crystal's lattice planes lie up to 9.0 Å apart, so each k-point near a band edge was put on a line of 20 across the zone, at right angles to those planes. As a check, the sums were repeated with lines of half as many, and with a Fourier series that is smoother from one line to the next, each time with other random shifts. That changes the given tables of Seebeck coefficients and conductivities by 5% or less, with a coefficient's size taken as at least 86 μV/K and at most 500. Any that it changes by over 5%, or doesn't give, is null, as is an axis's coefficient wherever its conductivity is. So is any mass or power factor that rests on one, or itself changes by over 10%, or whose best doping isn't settled.", "The highest power factor is sought among the dopings of 10¹⁷ to 10²¹ per cm³ that give the coefficient the carriers' own sign, and leave the Fermi level within 0.5 eV of the gap. At 300, 600 and 900 K it is still rising at one of those limits."]}, "run_times": {"this_property": ["r²SCAN+SOC single point with band energies, 2 runs (18 atoms, 48 k-points): 28 s (bands at 40 k-points) and 32 s (bands at 88 k-points) on 16 vCPUs (Intel Xeon).", "r²SCAN+SOC single point with band energies (18 atoms, 48 k-points, bands at 246 k-points): 53 s on 16 vCPUs (Intel Xeon).", "BoltzTraP2, band interpolation and Boltzmann transport, 3 runs (18 atoms, 18 bands): from 34 s (168 irreducible k-points) to 51 s (328 irreducible k-points) on 4 vCPUs (AMD EPYC), summing to 2.1 min.", "BoltzTraP2, band interpolation and search for valleys (18 atoms, 18 bands, 88 irreducible k-points): 3 s on 4 vCPUs (AMD EPYC).", "Together these used 39 vCPU-minutes."]}}